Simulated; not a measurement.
{"formula": "Al17O21N3", "space_group": "P1", "property": "band gap", "method": {"name": "HSE06, without phonons or spin–orbit coupling, but for the values that name the coupling", "program": "dft"}, "notes": ["HSE06's band edges were sought on its k-mesh, at points where the ground state's bands lie at or near their edges, and where its own levels pointed to a narrower gap. So a place that symmetry doesn't fix is usually taken from those bands, and is only rough.", "Coordinates of k are in the reciprocal axes of the conventional cell."], "values": {"band_gap_eV": 5.87, "gap_type": "indirect, but nearly direct", "valence_top_at": "near k = (0.06, 0.33, −0.21)", "conduction_bottom_at": "Γ", "least_direct_gap_eV": 5.89, "least_direct_gap_at": "Γ", "band_gap_with_spin_orbit_eV": 5.87}, "structure": {"cell": {"a": 5.656, "b": 7.923, "c": 9.642, "alpha": 66.23, "beta": 73, "gamma": 89.6}, "sites": [["Al", "1a", 0, 0, 0], ["Al", "1a", 0.0035, 0.9971, 0.5058], ["Al", "1a", 0.0824, 0.7012, 0.8335], ["Al", "1a", 0.1706, 0.1708, 0.6706], ["Al", "1a", 0.1809, 0.6571, 0.1637], ["Al", "1a", 0.2633, 0.6253, 0.5082], ["Al", "1a", 0.3358, 0.3366, 0.8489], ["Al", "1a", 0.3518, 0.3309, 0.3305], ["Al", "1a", 0.4191, 0.0327, 0.1677], ["Al", "1a", 0.5026, 0.9963, 0.5072], ["Al", "1a", 0.5951, 0.9652, 0.8413], ["Al", "1a", 0.6521, 0.6619, 0.6833], ["Al", "1a", 0.6692, 0.659, 0.1627], ["Al", "1a", 0.7441, 0.3687, 0.505], ["Al", "1a", 0.8243, 0.3295, 0.8465], ["Al", "1a", 0.8287, 0.8228, 0.3447], ["Al", "1a", 0.9234, 0.294, 0.1779], ["O", "1a", 0.0096, 0.2475, 0.002], ["O", "1a", 0.0145, 0.2391, 0.5029], ["O", "1a", 0.1457, 0.904, 0.1723], ["O", "1a", 0.1682, 0.4164, 0.1891], ["O", "1a", 0.1678, 0.4047, 0.6833], ["O", "1a", 0.1694, 0.9243, 0.6612], ["O", "1a", 0.3206, 0.089, 0.843], ["O", "1a", 0.3272, 0.0814, 0.3427], ["O", "1a", 0.338, 0.5754, 0.8327], ["O", "1a", 0.3429, 0.5828, 0.3256], ["O", "1a", 0.4944, 0.7577, 0.0202], ["O", "1a", 0.504, 0.2407, 0.9958], ["O", "1a", 0.6619, 0.4175, 0.6837], ["O", "1a", 0.6679, 0.4205, 0.1813], ["O", "1a", 0.6804, 0.9111, 0.6662], ["O", "1a", 0.6897, 0.9046, 0.1726], ["O", "1a", 0.8415, 0.0677, 0.3468], ["O", "1a", 0.8399, 0.5764, 0.8219], ["O", "1a", 0.8477, 0.595, 0.326], ["O", "1a", 0.9982, 0.7589, 0.5003], ["O", "1a", 1.0001, 0.7455, 0.0137], ["N", "1a", 0.4823, 0.2355, 0.5063], ["N", "1a", 0.5239, 0.7585, 0.506], ["N", "1a", 0.8615, 0.0945, 0.8358]], "relaxed_in": "r²SCAN", "starting_structure": "a calculated one from the Materials Project"}, "ground_state": {"method": "r²SCAN", "program": "dft", "energy_above_hull_meV_per_atom": 52, "band_gap_eV": 4.98, "magnetic_order": "none"}, "notes_on_the_results": {"notes": ["Spin–orbit coupling doesn't change the gap in r²SCAN on this structure, and so is taken not to change HSE06's."], "on_the_method": {"known_error": "In our tests on crystals other than halides to which it gave 4 to 6 eV, HSE06 missed 14 measured band gaps by 0.4 eV on average, nearly always too narrow, and 28 edges of absorption by as much, either way."}}, "run_times": {"this_property": ["HSE06 single point with band energies (41 atoms, 16 k-points, bands at 2 k-points): 3.4 min on 16 vCPUs (AMD EPYC).", "r²SCAN+SOC single point with band energies (41 atoms, 36 k-points, with a search for the band edges over many further k-points): 25 min on 16 vCPUs (AMD EPYC).", "Together these used 7.6 vCPU-hours.", "Of these, the runs added for a study of the band edges with spin–orbit coupling (methods run: r²SCAN+SOC) used 6.7 vCPU-hours.", "A calculation may also rest on runs that weren't added for it."]}}